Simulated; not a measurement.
{"material": "amorphous SiO₂/largely crystalline HfO₂ with an oxide layer of 75% Al and 25% Ac", "family": "dipole layers between amorphous silica and largely crystalline hafnia", "design": {"dopant": "Ac", "codopant": "Al", "share": 75}, "added_cations_1e14_per_cm2": {"Ac": 1.81, "Al": 5.44}, "method": "Learned potentials made this structure. NEP89 quenched the two films, and PET-MAD relaxed them, and then, with every mass set to 25 u, melted the middle of the stack at 5000 K, held it at 3200 K for 4.5 ps, cooled it to 1400 K in 9 ps and then to 100 K, and relaxed it. r²SCAN at 500 eV (PAW, Γ point, dipole correction) then relaxed it for up to 12 steps, towards 0.12 eV/Å. Atoms tagged 0 stayed where the potentials put them, and those tagged 2 moved as one body. The undoped stacks' and crystalline oxides' values were calculated beforehand in the DFT code, with the same PAW files. A threshold shift is the vacuum step of a blank, which is the same stack with a layer of HfO₂, less this stack's.", "check_against_measurements": "This method missed its check: for six elements, differences between mean shifts were 0.32 V off, where 0.25 was allowed and predicting no change gives 0.44. That supports a large change's direction, and not its size. The other quantities are unchecked. No measured shift was compared for Ac. Measured with Al alone, in other stacks: +40 mV for each 10¹⁴/cm² (Suarez-Segovia et al., IEEE Electron Device Letters), and +0.12 V for 0.56 nm of its oxide (Zheng et al., IEEE Transactions on Electron Devices, 2022).", "limits": "There is no silicon channel, gate metal or fixed charge, and the layer was put at the interface by hand. The potentials have no explicit long-range electrostatics. PET-MAD's energies favour large dipoles more than r²SCAN's do, so it probably exaggerates differences between layers. The slab's free faces can set its gap. The melt's height is fixed by an assumed volume for each oxide, which the added thickness mostly repeats.", "note": "This is one small glass. Its step scatters from glass to glass by 0.6 to 1.2 V, depending on the layer, so only the mean of many is a prediction. A state's shares are as the DFT code divides it among the atoms, and another division would give other shares.", "zero_of_the_shifts": "The blank only adds HfO₂ to HfO₂, which should shift nothing, yet its vacuum step lies 0.26 ± 0.05 V from that of the stack with no layer, for an unknown cause. So the zero of these shifts is unsure by about that much, and those from the blank were mostly more negative than the measured ones. This layer's mean shift is negative from the blank and positive from the stack with no layer, so the calculation doesn't show which way it moves a threshold.", "threshold_shift_of_all_cells_V": {"mean": -0.082, "standard_error": 0.082, "cells": 128, "mean_from_the_stack_with_no_layer": 0.183}, "r2SCAN": {"vacuum_step_hafnia_less_silica_eV": 0.185, "slab_gap_eV": 3.729, "highest_filled_state_shares": {"Si": 0.0, "O": 0.95, "Hf": 0.05, "Al": 0.0, "Ac": 0.0}, "lowest_empty_state_shares": {"Si": 0.29, "O": 0.65, "Hf": 0.0, "Al": 0.0, "Ac": 0.05}, "threshold_shift_V": -2.16, "largest_force_left_eV_per_angstrom": 1.415, "dopants": {"Ac": {"effective_coordination_number": 4.72, "oxygen_bond_angstrom": 2.466, "share_of_its_oxygens_on_Si": 0.83, "share_of_its_oxygens_on_Hf": 0.25}, "Al": {"effective_coordination_number": 4.56, "oxygen_bond_angstrom": 1.838, "share_of_its_oxygens_on_Si": 0.43, "share_of_its_oxygens_on_Hf": 0.7}}, "Si_O_Si_bridges": 38, "oxygens_on_one_Si": 19, "O_O_bonds": 0}, "structure_from_the_learned_potentials": {"cell_angstrom": [10.5, 10.5, 29.0], "elements": "Si Si O O O Si O Si Si O O Si O O Si O O O O O O Si O O Si Si Si Si O O O Si O O O O Si O Si O O O O O Si O O O Si O O Si O Si O O Si O O O Si O Si O O O O O Si O Si O O O O Hf O Hf O Hf O O Hf O Hf Hf O O Hf O O O Hf O Hf O Hf O O O Hf O Hf O Hf Hf O Hf O O O O O O O O O O O O Hf O O O O Hf Hf O O Hf O O O Hf Hf Hf O Hf O O Hf O O O O O Al Al O O Ac O Al Ac O O O O O Al Al Al O O", "tags": "01101100010001111011011010111101100111011111110010010011101000001100010021211111222212222112121221111122111221211121212122121212122221222111221111111111111111111111", "positions_angstrom": [[5.265, 9.789, 6.36], [6.931, 5.125, 10.414], [3.765, 5.997, 14.368], [4.364, 3.748, 6.765], [8.595, 5.001, 10.194], [3.266, 5.973, 12.795], [2.082, 4.79, 7.415], [4.171, 7.804, 8.373], [0.012, 1.104, 7.087], [5.088, 9.812, 11.597], [4.382, 6.175, 8.092], [0.307, 8.926, 6.095], [2.952, 1.602, 7.57], [8.413, 3.134, 12.985], [8.097, 7.77, 11.144], [1.779, 4.807, 16.239], [6.482, 3.978, 11.408], [5.263, 8.869, 7.737], [9.21, 2.456, 10.181], [7.536, 9.289, 11.304], [6.665, 4.502, 8.885], [6.549, 10.26, 12.128], [1.759, 2.935, 9.303], [0.81, 10.486, 6.198], [9.757, 10.339, 15.033], [8.231, 9.89, 6.332], [6.88, 9.294, 15.133], [3.919, 8.733, 11.439], [4.077, 7.343, 12.262], [2.664, 9.648, 12.232], [0.596, 0.721, 8.585], [6.957, 2.796, 12.469], [1.738, 6.329, 12.607], [3.448, 6.298, 5.724], [4.139, 8.991, 5.434], [3.775, 4.476, 12.35], [2.322, 0.885, 11.876], [8.406, 3.687, 7.409], [2.056, 1.378, 8.903], [0.916, 1.387, 12.411], [9.182, 8.071, 9.934], [9.37, 1.132, 14.244], [6.818, 6.728, 10.68], [5.698, 2.833, 13.469], [9.862, 3.879, 10.439], [3.504, 1.783, 12.532], [1.498, 8.148, 5.304], [10.365, 4.466, 8.891], [0.756, 3.473, 16.236], [6.758, 9.815, 5.673], [2.825, 8.132, 7.515], [8.221, 4.939, 8.332], [8.307, 6.558, 8.184], [2.994, 7.885, 5.907], [3.834, 8.251, 9.891], [2.604, 0.7, 10.257], [4.099, 3.12, 13.28], [8.932, 0.849, 6.724], [8.763, 7.141, 12.419], [9.318, 9.075, 5.406], [3.603, 5.219, 6.985], [0.397, 2.699, 6.976], [4.455, 2.186, 7.371], [5.073, 0.924, 6.534], [6.866, 1.313, 11.669], [0.048, 4.027, 11.865], [5.297, 2.321, 8.77], [10.45, 8.149, 7.513], [1.056, 3.74, 8.085], [5.923, 10.119, 16.188], [9.045, 8.014, 8.343], [8.076, 9.159, 7.765], [2.098, 5.549, 23.636], [10.342, 3.509, 17.646], [9.093, 5.549, 23.633], [5.898, 10.268, 18.435], [7.762, 0.86, 18.376], [0.34, 7.438, 19.889], [8.932, 6.469, 19.379], [7.226, 2.651, 19.334], [9.086, 2.74, 23.692], [2.092, 0.299, 23.642], [0.344, 1.591, 23.27], [0.348, 0.337, 21.687], [0.42, 2.583, 19.675], [9.1, 9.428, 22.173], [9.098, 0.3, 23.644], [0.344, 3.064, 21.884], [3.845, 6.839, 23.268], [10.393, 0.042, 16.531], [5.653, 1.281, 19.784], [5.595, 7.989, 23.696], [7.323, 7.57, 19.812], [5.591, 0.299, 23.629], [1.728, 0.582, 17.577], [7.353, 0.332, 21.686], [2.096, 4.177, 22.165], [9.721, 5.899, 16.455], [0.57, 5.694, 18.652], [2.234, 6.659, 20.225], [5.678, 4.914, 18.117], [7.664, 4.453, 18.148], [9.091, 4.174, 22.167], [7.331, 5.585, 21.686], [0.971, 6.808, 16.891], [4.128, 2.414, 19.093], [2.428, 10.058, 15.884], [5.588, 4.179, 22.169], [2.098, 2.741, 23.693], [0.248, 9.457, 14.114], [2.095, 7.991, 23.694], [4.049, 8.519, 15.027], [1.889, 3.95, 20.08], [5.626, 3.875, 20.03], [7.35, 8.31, 21.884], [0.213, 8.325, 18.017], [5.59, 5.547, 23.647], [5.742, 2.861, 17.797], [3.833, 0.33, 21.681], [3.99, 0.726, 17.667], [5.596, 9.42, 22.165], [5.588, 2.739, 23.693], [9.182, 8.976, 20.072], [3.846, 8.306, 21.876], [2.253, 1.656, 19.229], [3.84, 1.59, 23.262], [3.679, 7.958, 19.512], [3.842, 3.053, 21.868], [7.399, 8.763, 18.196], [7.344, 6.838, 23.27], [0.348, 8.31, 21.874], [0.35, 5.586, 21.681], [7.338, 3.059, 21.874], [9.186, 9.887, 18.15], [0.348, 6.843, 23.264], [2.097, 9.427, 22.167], [3.85, 5.582, 21.684], [2.113, 8.891, 14.263], [9.086, 3.338, 20.044], [5.583, 9.048, 20.077], [7.341, 1.593, 23.264], [9.1, 7.989, 23.696], [5.653, 6.581, 19.265], [6.568, 7.714, 15.039], [4.407, 8.814, 17.829], [3.561, 3.331, 14.766], [4.979, 7.042, 15.221], [4.144, 9.768, 16.36], [0.005, 0.772, 18.86], [3.636, 4.284, 18.208], [10.161, 5.828, 13.703], [8.437, 9.486, 15.589], [2.336, 5.315, 19.015], [7.489, 1.817, 8.84], [2.789, 6.771, 17.871], [1.668, 2.179, 16.509], [0.126, 3.482, 14.719], [2.095, 9.126, 19.928], [6.672, 10.056, 13.703], [3.512, 4.748, 15.752], [10.095, 2.409, 13.273], [9.348, 5.119, 18.075], [5.001, 5.643, 16.343], [1.345, 7.288, 15.029]]}, "structure_after_r2SCAN": {"cell_angstrom": [10.5, 10.5, 29.0], "elements": "Si Si O O O Si O Si Si O O Si O O Si O O O O O O Si O O Si Si Si Si O O O Si O O O O Si O Si O O O O O Si O O O Si O O Si O Si O O Si O O O Si O Si O O O O O Si O Si O O O O Hf O Hf O Hf O O Hf O Hf Hf O O Hf O O O Hf O Hf O Hf O O O Hf O Hf O Hf Hf O Hf O O O O O O O O O O O O Hf O O O O Hf Hf O O Hf O O O Hf Hf Hf O Hf O O Hf O O O O O Al Al O O Ac O Al Ac O O O O O Al Al Al O O", "tags": "01101100010001111011011010111101100111011111110010010011101000001100010021211111222212222112121221111122111221211121212122121212122221222111221111111111111111111111", "positions_angstrom": [[5.265, 9.789, 6.36], [6.906, 5.145, 10.393], [3.367, 6.098, 14.459], [4.364, 3.748, 6.765], [8.575, 4.978, 10.211], [3.112, 6.013, 12.825], [2.082, 4.79, 7.415], [4.171, 7.804, 8.373], [0.012, 1.104, 7.087], [5.002, 9.791, 11.554], [4.382, 6.175, 8.092], [0.307, 8.926, 6.095], [2.952, 1.602, 7.57], [8.314, 3.139, 12.893], [8.039, 7.827, 11.08], [1.502, 4.514, 16.04], [6.387, 4.059, 11.418], [5.263, 8.869, 7.737], [9.207, 2.422, 10.145], [7.443, 9.357, 11.05], [6.665, 4.502, 8.885], [6.48, 10.249, 11.999], [1.763, 2.935, 9.295], [0.81, 10.486, 6.198], [9.663, 10.196, 14.751], [8.231, 9.89, 6.332], [6.787, 9.149, 14.938], [3.866, 8.669, 11.437], [4.066, 7.227, 12.178], [2.576, 9.555, 12.13], [0.596, 0.721, 8.585], [6.821, 2.812, 12.423], [1.652, 6.676, 12.697], [3.448, 6.298, 5.724], [4.139, 8.991, 5.434], [3.542, 4.49, 12.412], [2.248, 0.781, 11.837], [8.404, 3.698, 7.37], [2.056, 1.378, 8.903], [0.789, 1.276, 12.195], [9.206, 8.065, 9.929], [9.096, 0.91, 13.914], [6.801, 6.755, 10.584], [5.55, 2.839, 13.399], [9.841, 3.852, 10.396], [3.34, 1.75, 12.567], [1.498, 8.148, 5.304], [10.365, 4.466, 8.891], [0.701, 3.043, 16.031], [6.758, 9.815, 5.673], [2.825, 8.132, 7.515], [8.192, 4.934, 8.299], [8.307, 6.558, 8.184], [2.994, 7.885, 5.907], [3.825, 8.223, 9.873], [2.637, 0.688, 10.225], [3.928, 3.101, 13.302], [8.932, 0.849, 6.724], [8.609, 7.247, 12.418], [9.318, 9.075, 5.406], [3.603, 5.219, 6.985], [0.397, 2.699, 6.976], [4.455, 2.186, 7.371], [5.073, 0.924, 6.534], [6.746, 1.336, 11.601], [0.049, 3.972, 11.805], [5.297, 2.321, 8.77], [10.45, 8.149, 7.513], [1.056, 3.74, 8.085], [5.79, 10.022, 15.906], [9.045, 8.014, 8.343], [8.076, 9.159, 7.765], [1.942, 5.286, 23.241], [10.215, 3.122, 17.393], [8.937, 5.286, 23.237], [5.735, 10.038, 18.073], [7.587, 0.587, 18.089], [0.038, 7.081, 19.558], [8.714, 6.138, 19.054], [7.051, 2.34, 19.05], [8.93, 2.477, 23.297], [1.936, 0.036, 23.247], [0.188, 1.328, 22.875], [0.192, 0.074, 21.291], [0.291, 2.276, 19.304], [8.944, 9.165, 21.777], [8.942, 0.037, 23.249], [0.188, 2.8, 21.489], [3.689, 6.576, 22.873], [10.243, -0.078, 16.263], [5.442, 1.017, 19.485], [5.439, 7.726, 23.3], [7.132, 7.322, 19.431], [5.435, 0.035, 23.233], [1.573, 0.073, 17.474], [7.197, 0.069, 21.291], [1.94, 3.913, 21.77], [9.423, 5.507, 16.25], [0.364, 5.348, 18.403], [2.055, 6.482, 19.773], [5.594, 4.601, 17.771], [7.511, 4.052, 17.827], [8.935, 3.911, 21.771], [7.175, 5.322, 21.291], [0.664, 6.461, 16.617], [3.925, 2.167, 18.82], [2.139, 9.382, 15.89], [5.432, 3.916, 21.774], [1.942, 2.478, 23.298], [0.286, 9.511, 13.811], [1.939, 7.728, 23.299], [3.981, 8.542, 14.537], [1.857, 3.654, 19.67], [5.421, 3.617, 19.678], [7.194, 8.046, 21.488], [0.004, 8.034, 17.726], [5.435, 5.284, 23.252], [5.556, 2.535, 17.51], [3.677, 0.067, 21.286], [3.815, 0.343, 17.422], [5.44, 9.157, 21.77], [5.432, 2.476, 23.298], [8.985, 8.657, 19.707], [3.69, 8.042, 21.48], [2.102, 1.313, 19.036], [3.684, 1.326, 22.867], [3.546, 7.707, 19.03], [3.686, 2.79, 21.472], [7.232, 8.5, 17.82], [7.189, 6.575, 22.875], [0.192, 8.046, 21.478], [0.194, 5.323, 21.286], [7.182, 2.796, 21.478], [8.994, 9.619, 17.754], [0.192, 6.58, 22.869], [1.941, 9.164, 21.772], [3.694, 5.319, 21.289], [1.862, 8.368, 13.99], [8.955, 3.138, 19.674], [5.392, 8.777, 19.68], [7.185, 1.33, 22.869], [8.944, 7.726, 23.301], [5.511, 6.281, 18.91], [6.42, 7.586, 14.891], [4.423, 8.368, 17.294], [3.467, 3.335, 14.792], [4.788, 7.04, 15.185], [3.955, 9.56, 16.024], [-0.192, 0.446, 18.619], [3.488, 4.058, 17.749], [9.69, 5.519, 13.651], [8.372, 9.292, 15.39], [2.174, 5.062, 18.646], [7.462, 1.73, 8.874], [2.611, 6.407, 17.372], [1.621, 1.782, 16.402], [0.046, 3.087, 14.544], [2.111, 9.023, 19.34], [6.707, 9.928, 13.522], [3.309, 4.694, 15.888], [9.98, 2.196, 13.086], [9.175, 4.692, 17.853], [4.984, 5.5, 16.091], [0.521, 7.16, 14.83]]}, "run_times": ["melt and quench of 2 cells with the learned potential PET-MAD, 64 runs (164 atoms): 2,962 to 7,570 s each on 4 vCPUs (AMD EPYC).", "r²SCAN relaxation, 128 runs (164 atoms): 256 to 1,338 s each on 16 vCPUs (AMD EPYC, Intel Xeon).", "HSE06 single point, 4 runs (164 atoms): 573 to 1,251 s each on 16 vCPUs (AMD EPYC, Intel Xeon)."]}